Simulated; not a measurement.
{"formula": "CaLaMg", "space_group": "P4/nmm", "property": "surface energy and work function", "of": {"face": "(1 0 1)", "terminations": ["2 Mg, with CaLa at 1.33 Å beneath it as cut", "CaLa, with CaLa at 1.15 Å beneath it as cut"]}, "method": {"name": "r²SCAN on a slab", "program": "dft", "known_error": "In our r²SCAN tests on four faces of Fe and Ni, work functions were 0.25 to 1.0 eV too low, and Fe's mean surface energy matched measurement; other magnets' are untested."}, "notes": ["The slab was started in the crystal's magnetic order, and no other was tried at the face.", "The surface stress is rough: in our test on one face of a metal, it went from 0.8 to 1.9 N/m with the mesh and the thickness.", "The cut breaks 7.4 Ca–Ca (3.93 to 3.98 Å), 7.4 Ca–Mg (3.43 Å), 7.4 La–La (3.71 to 3.98 Å) and 7.4 La–Mg (3.44 Å) bonds per nm², for the two new faces together.", "The slab's two sides differ, so its energy and stress are their means, and any pair of numbers is in the order of the terminations.", "The slab is bare and stoichiometric. A learned potential (PET-OMat) chose its cut and starting positions, from which r²SCAN relaxed it, with its middle held. A reconstruction may have been missed, and no other thickness was tried."], "caution": "The crystal's structure or ground state is in some doubt; see the notes after the results.", "values": {"mean_surface_energy_J_per_m2": 0.74, "work_function_eV": [3.3, 2.83], "mean_tensile_surface_stress_averaged_over_directions_N_per_m": 0.6, "outer_atoms_move_out_from_slab_middle_A": [{"Mg": {"least": -0.14, "greatest": -0.03}}, {"Ca": -0.07, "La": -0.23}]}, "structure": {"origin_choice": 2, "cell": {"a": 3.976, "c": 13.065}, "sites": [["Ca", "2c", 0.25, 0.25, 0.1052], ["La", "2c", 0.25, 0.25, 0.4074], ["Mg", "2c", 0.25, 0.25, 0.7448]], "relaxed_in": "r²SCAN", "starting_structure": "a calculated one from the Alexandria database", "slab": {"atoms": 18, "thickness_A": 11.4, "surface_cell": {"a": 3.98, "b": 13.66, "gamma": 90.0}}}, "ground_state": {"method": "r²SCAN", "program": "dft", "energy_above_hull_meV_per_atom": 25, "magnetic_order": "ferromagnetic", "kind_of_order_is_decided_in_this_method": false}, "notes_on_the_results": {"notes": ["Another cut of this face gives 0.7 J/m².", "The remaining notes are on the crystal's structure and ground state.", "The magnetic order is undecided, since the lowest states are too close to rank with confidence. DFT often gives a metal weak moments that the real one lacks, so this one's may not be real."]}, "run_times": {"this_property": ["The learned potential PET-OMat, first guess at the structure, which DFT may not use (6 atoms): 12 s on 4 vCPUs (AMD EPYC).", "The learned potential PET-OMat, screening and relaxations of candidate slabs, 3 runs (at most 96 atoms): from 52 s (1 face) to 2.6 min (13 faces) on 16 vCPUs (AMD EPYC), summing to 4.3 min.", "r²SCAN relaxation in a fixed cell, 5 runs (spin-polarised, cell with vacuum): from 13 s (6 atoms, 100 k-points, 4 steps) to 11 min (36 atoms, 20 k-points, 5 steps) on 16 vCPUs, summing to 26 min.", "r²SCAN single point (6 atoms, 196 k-points, spin-polarised, cell with vacuum): 81 s on 4 vCPUs (Intel Xeon).", "r²SCAN single point, 8 runs (spin-polarised): from 15 s (6 atoms, 980 k-points) to 17 min (36 atoms, 42 k-points, cell with vacuum) on 16 vCPUs, summing to 35 min.", "Together these used 17 vCPU-hours.", "These runs were for 5 cuts of its faces together."]}}